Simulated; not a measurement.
{"formula": "HgS0.119Te0.881", "space_group": "P3_221", "property": "random alloy", "of": {"alloy": "HgS1-xTex", "x": 0.881}, "method": {"name": "r²SCAN+rVV10 on a special quasirandom cell of 84 atoms, at 0 K and without the entropy of mixing; the gap is HSE06's without spin–orbit coupling, self-consistent on one k-point, plus what a dense mesh adds in the end members, and with degenerate band edges averaged", "program": "The DFT code, and icet 4.0 for the arrangement", "known_error": "In our tests on 150 semiconductors to which it gave 1 to 4 eV, HSE06 missed the measured gap by 0.3 eV on average, and was up to about 1 eV too narrow in ionic ones; in 15 alloys, mostly of tetrahedral semiconductors, its bowing was 0.2 eV off on average."}, "notes": ["The gap with spin–orbit coupling is HSE06's, less the 0.03 eV that the coupling takes from the end members' gaps in r²SCAN+rVV10, in proportion.", "The distances are means over each shared site's 2 nearest atoms."], "values": {"band_gap_eV": 1.07, "band_gap_with_spin_orbit_eV": 1.04, "gap_type": "indirect", "valence_top_at": "A", "conduction_bottom_at": "Γ", "least_direct_gap_eV": 1.28, "gaps_to_the_conduction_edge_at_other_points_eV": {"M": 1.21}, "bowing_at_this_x_eV": 0.4, "end_members_gaps_in_this_structure_eV": {"HgS": 2.21, "HgTe": 0.96}, "mixing_energy_meV_per_atom": 10.8, "interaction_parameter_eV_per_shared_site": 0.205, "formation_energy_eV_per_atom": -0.152, "density_g_per_cm3": 8.73, "volume_Å3_per_atom": 30.14, "volume_above_vegards_law_percent": 0.7, "mean_nearest_neighbour_distances_Å": {"Hg–S": 2.44, "Hg–Te": 2.72}}, "structure": {"cell": {"a": 4.526, "c": 10.191}, "sites": [["Hg", "3a", 0.3272, 0, "2/3"], [{"S": 0.119, "Te": 0.881}, "3b", 0.476, 0, "1/6"]], "relaxed_in": "r²SCAN+rVV10", "starting_structure": "one between the relaxed HgS and HgTe, both begun in the structure of HgS, which is a measured one from the Crystallography Open Database"}, "ground_state": {"method": "r²SCAN+rVV10", "program": "dft", "energy_above_hull_meV_per_atom": 18}, "notes_on_the_results": {"notes": ["The bowing is of the gap from A to Γ, which is 2.27 eV in HgS and 0.96 in HgTe.", "Among measured and predicted phases the hull is of HgTe (F-43m) and HgS (P3_221), and lies 7 meV per atom below the end members in this structure, from which the mixing energy is taken.", "The structure is the supercell's average, in HgS's symmetry, and the atoms lie up to 0.32 Å from its sites. A learned potential took the relaxation's first steps, and DFT finished it.", "The formation energy is relative to solid Hg, orthorhombic S₈ and trigonal Te."]}, "run_times": {"this_property": ["r²SCAN+rVV10 single point, 2 runs (6 atoms): 3 s (50 k-points) and 11 s (81 k-points, spin-polarised) on 4 vCPUs.", "r²SCAN+rVV10 relaxation (6 atoms, 81 k-points, 7 steps): 7 s on 4 vCPUs (AMD EPYC 9R45).", "r²SCAN+rVV10 relaxation (6 atoms, 300 k-points, 4 steps): 8 s on 16 vCPUs (Intel Xeon).", "r²SCAN+rVV10 single point with band energies, 3 runs (6 atoms, 72 k-points): from 4 s (bands at 20 k-points) to 17 s (bands at 69 k-points) on 4 vCPUs, summing to 25 s.", "r²SCAN+rVV10+SOC single point with band energies (6 atoms, 50 k-points, bands at 10 k-points): 6 s on 4 vCPUs (AMD EPYC).", "The learned potential PET-MAD, first guess at the structure, which DFT may not use (6 atoms): 12 s on 4 vCPUs (AMD EPYC).", "r²SCAN+rVV10 single point, 4 runs (6 atoms): from 10 s (75 k-points, spin-polarised) to 15 s (112 k-points) on 4 vCPUs (AMD EPYC), summing to 46 s.", "r²SCAN+rVV10 relaxation, 2 runs (6 atoms): 16 s (75 k-points, 7 steps) and 18 s (144 k-points, 6 steps) on 4 vCPUs (AMD EPYC).", "r²SCAN+rVV10 relaxation, 2 runs: 7 s (6 atoms, 243 k-points, 2 steps) and 4.7 min (84 atoms, 2×2×2 k-mesh, 8 steps) on 16 vCPUs (AMD EPYC).", "r²SCAN+rVV10 single point with band energies, 6 runs (6 atoms): from 6 s (14 k-points, bands at 6 k-points) to 25 s (144 k-points, bands at 113 k-points) on 4 vCPUs (AMD EPYC), summing to 71 s.", "r²SCAN+rVV10 single point with band energies (84 atoms, 1 k-point, bands at 7 k-points): 77 s on 16 vCPUs (AMD EPYC).", "The learned potential PET-MAD, relaxations of the shaken end members, with the choice of their supercell (84 atoms): 64 s on 4 vCPUs (AMD EPYC).", "HSE06 single point with band energies, 4 runs (6 atoms, bands at 6 k-points): from 22 s (14 k-points) to 48 s (108 k-points) on 16 vCPUs (AMD EPYC), summing to 2.2 min.", "icet and the learned potential PET-MAD, search for a special quasirandom structure, and its relaxation to start DFT from (84 atoms): 78 s on 4 vCPUs (AMD EPYC).", "r²SCAN+rVV10+SOC single point with band energies, 2 runs (6 atoms, 14 k-points, bands at 6 k-points): 12 to 19 s each on 4 vCPUs (AMD EPYC).", "HSE06 single point with unfolded bands (84 atoms, 1 k-point, bands at 4 k-points): 69 min on 32 vCPUs (AMD EPYC).", "Together these used 40 vCPU-hours.", "Of these, the runs added for a random alloy's supercell (methods run: r²SCAN+rVV10, a learned potential, HSE06, r²SCAN+rVV10+SOC) used 40 vCPU-hours.", "A calculation may also rest on runs that weren't added for it.", "Its runs, timed or not, include those on its pure end members."]}}